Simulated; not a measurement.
{"formula": "C10H12N2O5S", "space_group": "P2_1", "property": "relaxed structure and formation energy", "method": {"name": "r²SCAN+rVV10", "program": "dft", "known_error": "On molecular and organic crystals with hydrogen in our tests, none with a Hubbard U, it put 14 formation energies 0.1 eV per atom below their measured enthalpies, and made volumes 5% too small, on average. Its competing phases and elements may have used any of our builds. Put on one zero, their energies agreed within 0.13 meV per atom in nine of ten, but about one magnetic run in fifty ended in another state."}, "notes": ["The hull is built from a list of measured and predicted phases of these elements, in the same method. Most of those were relaxed by a learned potential and then loosely by DFT, which in a few left the potential's cell as it was.", "The formation energy leaves out zero-point energy, which matters with so much hydrogen, and in our tests those of compounds rich in N–H bonds lay 0.06 to 0.19 eV per atom below their measured enthalpies.", "The cohesive energy is relative to free atoms, and not to free molecules.", "An organic compound can lie far above the hull and still keep, since its bonds change only over high barriers.", "The groups are judged by their atoms' distances, and leave out bonds to metals.", "A label such as C1 counts that element's sites, in the structure's order.", "The formation energy is relative to graphite, H₂ molecules, O₂ molecules, N₂ molecules and orthorhombic S₈.", "Our list of phases has no other structure of this formula, so none was compared.", "In a crystal of molecules, the gap in r²SCAN+rVV10 was typically 35 to 45% narrower than by G₀W₀ in our tests."], "values": {"formation_energy_eV_per_atom": -0.396, "energy_above_hull_meV_per_atom": 198, "cohesive_energy_eV_per_atom": 4.8, "band_gap_eV": 4.17, "gap_is_direct": false, "least_direct_gap_eV": 4.2, "density_g_per_cm3": 1.59, "volume_Å3_per_atom": 9.47, "magnetic_order": "none", "covalent_groups_of_non_metals_per_formula_unit": {"C10H12N2O5S": 1}, "dimensions_of_bonding": 0, "is_polar": true, "nearest_neighbours_Å": {"H–N": 1.01, "H–O": 1.02, "C–H": 1.08, "C–O": 1.22, "C–C": 1.39, "O–S": 1.44}, "neighbours": {"C1, C2, C3, C5 and C6": "1 H at 1.08 Å and 2 C at 1.39 Å (C–C–C 118 to 121°)", "C4": "2 C at 1.39 Å (122° apart) and 1 S at 1.76 Å", "C7": "2 O at 1.22 and 1.31 Å (126° apart) and 1 C at 1.53 Å", "C8": "1 O at 1.25 Å, 1 N at 1.33 Å (O–C–N 121°) and 1 C at 1.50 Å", "C9": "1 H at 1.09 Å, 1 N at 1.45 Å and 2 C at 1.53 and 1.54 Å", "C10": "2 H at 1.09 Å (109° apart) and 2 C at 1.50 and 1.54 Å (C–C–C 112°)", "H1, H2, H3, H4, H5, H10, H11 and H12": "1 C at 1.08 to 1.09 Å", "H6": "1 N at 1.02 Å, facing 1 O at 1.97 Å (N–H···O 165°)", "H7": "1 N at 1.02 Å, facing 1 O at 2.04 Å (N–H···O 160°)", "H8": "1 O at 1.02 Å, facing 1 O at 1.54 Å (O–H···O 163°)", "H9": "1 N at 1.01 Å, facing 1 O at 3.01 Å (N–H···O 131°, beyond van der Waals contact)", "O1 and O2": "1 S at 1.44 Å", "O3 and O4": "1 C at 1.22 to 1.25 Å", "O5": "1 H at 1.02 Å and 1 C at 1.31 Å", "N1": "1 H at 1.02 Å, 1 C at 1.45 Å and 1 S at 1.64 Å (C–N–S 120°)", "N2": "2 H at 1.01 and 1.02 Å (119° apart) and 1 C at 1.33 Å", "S": "2 O at 1.44 Å (119° apart), 1 N at 1.64 Å and 1 C at 1.76 Å"}, "lowest_mixture_of_other_formulas": [{"formula": "C", "share_of_atoms": 0.317}, {"formula": "(NH4)2CO3·H2O", "space_group": "Pnma", "share_of_atoms": 0.283, "formation_energy_eV_per_atom": -0.855, "structure_is_from": "OQMD"}, {"formula": "(NH4)2SO4", "space_group": "Pna2_1", "share_of_atoms": 0.188, "formation_energy_eV_per_atom": -0.92, "structure_is_from": "the Materials Project"}, {"formula": "H2O", "space_group": "R-3", "share_of_atoms": 0.15, "formation_energy_eV_per_atom": -1.067, "structure_is_from": "the Materials Project"}, {"formula": "(NH4)2S5", "space_group": "P2_1/c", "share_of_atoms": 0.062, "formation_energy_eV_per_atom": -0.3, "structure_is_from": "the Materials Project"}], "energy_above_that_mixture_meV_per_atom": 198}, "structure": {"cell": {"a": 10.346, "b": 5.083, "c": 10.824, "beta": 92.95}, "sites": [["C", "2a", 0.0004, 0, 0.1789], ["C", "2a", 0.0414, 0.1857, 0.6155], ["C", "2a", 0.0619, 0.6284, 0.3119], ["C", "2a", 0.0812, 0.7881, 0.2097], ["C", "2a", 0.1016, 0.5554, 0.7468], ["C", "2a", 0.1214, 0.3998, 0.6438], ["C", "2a", 0.3501, 0.9515, 0.4178], ["C", "2a", 0.3857, 0.1847, 0.7783], ["C", "2a", 0.4003, 0.8155, 0.304], ["C", "2a", 0.4537, 0.3737, 0.6973], ["H", "2a", 0.0175, 0.1199, 0.0987], ["H", "2a", 0.0598, 0.0637, 0.5362], ["H", "2a", 0.1252, 0.4625, 0.333], ["H", "2a", 0.1653, 0.7192, 0.7697], ["H", "2a", 0.1995, 0.4439, 0.5841], ["H", "2a", 0.3062, 0.1413, 0.944], ["H", "2a", 0.3163, 0.106, 0.1896], ["H", "2a", 0.3628, 0.9027, 0.5999], ["H", "2a", 0.3778, 0.4458, 0.9204], ["H", "2a", 0.3845, 0.6038, 0.3128], ["H", "2a", 0.411, 0.3531, 0.6035], ["H", "2a", 0.4407, 0.5762, 0.7273], ["O", "2a", 0.1938, 0.8615, 0.0034], ["O", "2a", 0.2563, 0.4676, 0.1295], ["O", "2a", 0.2946, 0.1624, 0.4138], ["O", "2a", 0.3546, 0.9615, 0.7388], ["O", "2a", 0.381, 0.814, 0.5177], ["N", "2a", 0.3374, 0.9093, 0.1891], ["N", "2a", 0.3612, 0.2596, 0.8921], ["S", "2a", 0.2179, 0.7404, 0.1227]], "relaxed_in": "r²SCAN+rVV10", "before_relaxation": {"source": "a measured one from the Crystallography Open Database", "space_group": "P2_1", "cell": {"a": 10.548, "b": 5.159, "c": 11.016, "beta": 92.01}, "sites": [["C", "2a", 0.0075, 0, 0.1789], ["C", "2a", 0.0371, 0.1993, 0.6192], ["C", "2a", 0.0665, 0.6426, 0.3109], ["C", "2a", 0.0872, 0.7953, 0.2105], ["C", "2a", 0.0941, 0.5531, 0.7501], ["C", "2a", 0.1153, 0.403, 0.6493], ["C", "2a", 0.3505, 0.9629, 0.4159], ["C", "2a", 0.3886, 0.1932, 0.7766], ["C", "2a", 0.401, 0.8275, 0.3045], ["C", "2a", 0.4559, 0.3866, 0.7004], ["H", "2a", 0.0225, 0.1, 0.1107], ["H", "2a", 0.0534, 0.0983, 0.5516], ["H", "2a", 0.1205, 0.5055, 0.3312], ["H", "2a", 0.1483, 0.69, 0.77], ["H", "2a", 0.1837, 0.4404, 0.6012], ["H", "2a", 0.312, 0.1437, 0.933], ["H", "2a", 0.3243, 0.0627, 0.187], ["H", "2a", 0.3597, 0.9097, 0.5743], ["H", "2a", 0.379, 0.4217, 0.906], ["H", "2a", 0.3889, 0.64, 0.3127], ["H", "2a", 0.4187, 0.3847, 0.6186], ["H", "2a", 0.4444, 0.5587, 0.7336], ["O", "2a", 0.2033, 0.8588, 0.0095], ["O", "2a", 0.2621, 0.4803, 0.1369], ["O", "2a", 0.2962, 0.1663, 0.4135], ["O", "2a", 0.359, 0.9796, 0.7357], ["O", "2a", 0.38, 0.8282, 0.5141], ["N", "2a", 0.3386, 0.9156, 0.1915], ["N", "2a", 0.3616, 0.2593, 0.8886], ["S", "2a", 0.2245, 0.7464, 0.1272]]}}, "measured": ["Measured at an unlisted temperature: a = 10.548 Å, b = 5.159 Å, c = 11.016 Å and β = 92.01° (Arshad et al., Acta Crystallographica E, 2009; COD 2224387). The relaxed volume is 5.1% smaller. In the measured cell, the relaxed fractional coordinates put every atom but H within 0.13 Å of its measured place, and every H within 0.29 Å. A measured place of H is often rough, above all where it was found with X-rays, which hardly see H and put it too near the atom that it is bonded to."], "notes_on_the_results": {"notes": ["DFT reaches this structure both by itself and after a learned potential has taken the relaxation's first steps. No distortion of lower symmetry was looked for, except any that an order of spins or orbitals brings, so the crystal may be unstable against one.", "Its volume ends 5% smaller than in the measured structure from which it began. The calculation leaves out thermal and zero-point expansion.", "The strongest bonds, judged by their lengths, form separate C₁₀H₁₂O₅N₂S groups, and the shortest contact between those is H–O at 1.54 Å. Between atoms other than H it is O–O at 2.54 Å.", "No moments survive from a start with parallel spins.", "The band gap is indirect, from the zone-boundary point k = (0.5, 0.5, −0.5) to the zone-boundary point k = (0.5, 0, 0). The least direct gap lies at the zone-boundary point k = (0.5, 0, 0). Here k is in the reciprocal axes of the conventional cell."]}, "run_times": {"relaxation_and_ground_state": ["The learned potential PET-MAD, first guess at the structure, which DFT may not use (60 atoms): 33 s on 4 vCPUs (AMD EPYC).", "r²SCAN+rVV10 single point, 2 runs (60 atoms, 16 k-points, spin-polarised): 18 to 20 s each on 16 vCPUs (AMD EPYC).", "r²SCAN+rVV10 relaxation, 3 runs (60 atoms): from 28 s (16 k-points, 14 steps) to 32 s (72 k-points, 2 steps) on 16 vCPUs (AMD EPYC), summing to 92 s.", "r²SCAN+rVV10 single point with band energies, 3 runs (60 atoms, 24 k-points): from 16 s (bands at 10 k-points) to 38 s (bands at 67 k-points) on 16 vCPUs (AMD EPYC), summing to 73 s.", "Together these used 56 vCPU-minutes."]}}